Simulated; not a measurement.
{"series": "A free film of monoclinic (P2₁/c) HfO2 with (-111) faces, 5 layers of cations thick, bare", "what_changes": "the strain", "about": "These values are gathered from the members' own records, and the series may have further members that aren't given here. A pair of members is compared in the methods that have both. The methods disagree on it if two put it in opposite orders, each by more than any stated margin, and it's otherwise too close to tell if one is within that margin. Signs are counted likewise. A percentage is null where the mean size is within the margin. Agreement between methods doesn't show that they're right.", "quantities": [{"quantity": "the mean surface energy of its two faces, in J/m²", "methods_and_checks": ["Single points, in VASP unless another code is named, on r²SCAN+rVV10 structures that the learned potential PET-MAD searched, at 0 K with static nuclei. One-shot HSE06 is HSE06's energy and levels on r²SCAN+rVV10's orbitals, without self-consistency. r²SCAN+rVV10's bare surface energies, as means over Wulff shapes, against 17 measured on oxides, nearly all by calorimetry on powders: 28% off on average (our mark is 25%), and 7 are too large in size; the changes between them are 79% off (mark 50%), and 37 of 49 go the right way. This missed our marks. The measurements disagree too: monoclinic ZrO2 has 3.45 J/m² by its heat of solution (Radha et al., 2009), and 1.93 by that of adsorbing water (Drazin and Castro, 2015). r²SCAN+rVV10's shifts of the outer atoms, against 18 from diffraction on TiO2, Al2O3, MgO and ZnO: 64% off on average (our mark is 40%), and 12 are too large in size; 16 of 18 have the right sign. This missed our marks. A search with twice the effort, from another seed, found a lower form, by over 0.02 J/m², in 0 of 40 bare films that keep their phase. The largest gain was 0.00 J/m², or 0% of their mean surface energy. The records give the forms so found, but a film with no such start may have missed as much."], "members": [{"member": "at -3% biaxial strain", "r²SCAN+rVV10": 1.397, "r²SCAN": 1.12, "PBEsol": 1.059, "LDA": 1.319, "one-shot HSE06": 0.968}, {"member": "at -1.5% biaxial strain", "r²SCAN+rVV10": 1.454, "r²SCAN": 1.202, "PBEsol": 1.12, "LDA": 1.344, "one-shot HSE06": 1.062}, {"member": "at its crystal's own lattice", "r²SCAN+rVV10": 1.505, "r²SCAN": 1.263, "PBEsol": 1.178, "LDA": 1.396, "one-shot HSE06": 1.13}, {"member": "at +1.5% biaxial strain", "r²SCAN+rVV10": 1.555, "r²SCAN": 1.323, "PBEsol": 1.236, "LDA": 1.449, "one-shot HSE06": 1.198}, {"member": "at +3% biaxial strain", "r²SCAN+rVV10": 1.607, "r²SCAN": 1.384, "PBEsol": 1.294, "LDA": 1.502, "one-shot HSE06": 1.266}, {"member": "with its lattice free", "r²SCAN+rVV10": 1.473, "r²SCAN": 1.246, "PBEsol": 1.146, "LDA": 1.316, "one-shot HSE06": 1.105}], "agreement": {"margin": 0.02, "all methods": {"on_each_member's_sign": {"agree": 6, "disagree": 0}, "on_each_pair's_order": {"agree": 12, "disagree": 1, "too_close_to_tell": 2}}, "r²SCAN against r²SCAN+rVV10": {"on_each_member's_sign": {"agree": 6, "disagree": 0}, "on_each_pair's_order": {"agree": 13, "disagree": 0, "too_close_to_tell": 2}, "mean_difference": -0.242, "mean_absolute_difference_as_percent_of_the_mean_size": 16.2, "mean_absolute_difference_in_changes_between_members_as_percent_of_their_mean_size": 25.6}, "PBEsol against r²SCAN+rVV10": {"on_each_member's_sign": {"agree": 6, "disagree": 0}, "on_each_pair's_order": {"agree": 14, "disagree": 0, "too_close_to_tell": 1}, "mean_difference": -0.326, "mean_absolute_difference_as_percent_of_the_mean_size": 21.8, "mean_absolute_difference_in_changes_between_members_as_percent_of_their_mean_size": 12.3}, "LDA against r²SCAN+rVV10": {"on_each_member's_sign": {"agree": 6, "disagree": 0}, "on_each_pair's_order": {"agree": 13, "disagree": 0, "too_close_to_tell": 2}, "mean_difference": -0.111, "mean_absolute_difference_as_percent_of_the_mean_size": 7.4, "mean_absolute_difference_in_changes_between_members_as_percent_of_their_mean_size": 29.8}, "one-shot HSE06 against r²SCAN+rVV10": {"on_each_member's_sign": {"agree": 6, "disagree": 0}, "on_each_pair's_order": {"agree": 14, "disagree": 0, "too_close_to_tell": 1}, "mean_difference": -0.377, "mean_absolute_difference_as_percent_of_the_mean_size": 25.2, "mean_absolute_difference_in_changes_between_members_as_percent_of_their_mean_size": 39.9}}}, {"quantity": "the film's energy over the compound's usual crystal, in meV per cation", "methods_and_checks": ["Single points, in VASP unless another code is named, on r²SCAN+rVV10 structures that the learned potential PET-MAD searched, at 0 K with static nuclei. One-shot HSE06 is HSE06's energy and levels on r²SCAN+rVV10's orbitals, without self-consistency. r²SCAN+rVV10's bare surface energies, as means over Wulff shapes, against 17 measured on oxides, nearly all by calorimetry on powders: 28% off on average (our mark is 25%), and 7 are too large in size; the changes between them are 79% off (mark 50%), and 37 of 49 go the right way. This missed our marks. The measurements disagree too: monoclinic ZrO2 has 3.45 J/m² by its heat of solution (Radha et al., 2009), and 1.93 by that of adsorbing water (Drazin and Castro, 2015). r²SCAN+rVV10's shifts of the outer atoms, against 18 from diffraction on TiO2, Al2O3, MgO and ZnO: 64% off on average (our mark is 40%), and 12 are too large in size; 16 of 18 have the right sign. This missed our marks. A search with twice the effort, from another seed, found a lower form, by over 0.02 J/m², in 0 of 40 bare films that keep their phase. The largest gain was 0.00 J/m², or 0% of their mean surface energy. The records give the forms so found, but a film with no such start may have missed as much."], "members": [{"member": "at -3% biaxial strain", "r²SCAN+rVV10": 452.2, "r²SCAN": 397.9, "PBEsol": 363.0, "LDA": 384.5, "one-shot HSE06": 353.2}, {"member": "at -1.5% biaxial strain", "r²SCAN+rVV10": 406.5, "r²SCAN": 348.0, "PBEsol": 317.9, "LDA": 354.9, "one-shot HSE06": 308.3}, {"member": "at its crystal's own lattice", "r²SCAN+rVV10": 409.1, "r²SCAN": 343.3, "PBEsol": 320.4, "LDA": 379.7, "one-shot HSE06": 307.3}, {"member": "at +1.5% biaxial strain", "r²SCAN+rVV10": 455.9, "r²SCAN": 383.6, "PBEsol": 365.4, "LDA": 446.2, "one-shot HSE06": 350.6}, {"member": "at +3% biaxial strain", "r²SCAN+rVV10": 540.6, "r²SCAN": 462.3, "PBEsol": 446.6, "LDA": 547.9, "one-shot HSE06": 431.7}, {"member": "with its lattice free", "r²SCAN+rVV10": 400.5, "r²SCAN": 338.8, "PBEsol": 311.5, "LDA": 357.9, "one-shot HSE06": 300.4}], "agreement": {"margin": 3.0, "all methods": {"on_each_member's_sign": {"agree": 6, "disagree": 0}, "on_each_pair's_order": {"agree": 12, "disagree": 2, "too_close_to_tell": 1}}, "r²SCAN against r²SCAN+rVV10": {"on_each_member's_sign": {"agree": 6, "disagree": 0}, "on_each_pair's_order": {"agree": 13, "disagree": 1, "too_close_to_tell": 1}, "mean_difference": -65.1, "mean_absolute_difference_as_percent_of_the_mean_size": 14.7, "mean_absolute_difference_in_changes_between_members_as_percent_of_their_mean_size": 18.6}, "PBEsol against r²SCAN+rVV10": {"on_each_member's_sign": {"agree": 6, "disagree": 0}, "on_each_pair's_order": {"agree": 13, "disagree": 0, "too_close_to_tell": 2}, "mean_difference": -90.0, "mean_absolute_difference_as_percent_of_the_mean_size": 20.3, "mean_absolute_difference_in_changes_between_members_as_percent_of_their_mean_size": 3.7}, "LDA against r²SCAN+rVV10": {"on_each_member's_sign": {"agree": 6, "disagree": 0}, "on_each_pair's_order": {"agree": 13, "disagree": 0, "too_close_to_tell": 2}, "mean_difference": -32.3, "mean_absolute_difference_as_percent_of_the_mean_size": 7.8, "mean_absolute_difference_in_changes_between_members_as_percent_of_their_mean_size": 57.6}, "one-shot HSE06 against r²SCAN+rVV10": {"on_each_member's_sign": {"agree": 6, "disagree": 0}, "on_each_pair's_order": {"agree": 13, "disagree": 0, "too_close_to_tell": 2}, "mean_difference": -102.0, "mean_absolute_difference_as_percent_of_the_mean_size": 23.0, "mean_absolute_difference_in_changes_between_members_as_percent_of_their_mean_size": 8.3}}}, {"quantity": "the film's gap, in eV", "methods_and_checks": ["Single points, in VASP unless another code is named, on r²SCAN+rVV10 structures that the learned potential PET-MAD searched, at 0 K with static nuclei. One-shot HSE06 is HSE06's energy and levels on r²SCAN+rVV10's orbitals, without self-consistency. The crystals' ionisation energies in HSE06, one-shot or self-consistent, against 9 from photoemission on oxides and GaN: 7% off on average (our mark is 10%), and 3 are too large in size; the changes between them are 71% off (mark 50%), and 24 of 27 go the right way. This missed our marks. A search with twice the effort, from another seed, found a lower form, by over 0.02 J/m², in 0 of 40 bare films that keep their phase. The largest gain was 0.00 J/m², or 0% of their mean surface energy. The records give the forms so found, but a film with no such start may have missed as much. One-shot gaps are wider than self-consistent ones by 10% in TiO2, 32% in CeO2, and within 5% of them in our other compounds that had both."], "members": [{"member": "at -3% biaxial strain", "r²SCAN+rVV10": 4.41, "one-shot HSE06": 5.63}, {"member": "at -1.5% biaxial strain", "r²SCAN+rVV10": 4.2, "one-shot HSE06": 5.42}, {"member": "at its crystal's own lattice", "r²SCAN+rVV10": 4.22, "one-shot HSE06": 5.44}, {"member": "at +1.5% biaxial strain", "r²SCAN+rVV10": 4.26, "one-shot HSE06": 5.48}, {"member": "at +3% biaxial strain", "r²SCAN+rVV10": 4.3, "one-shot HSE06": 5.51}, {"member": "with its lattice free", "r²SCAN+rVV10": 4.18, "one-shot HSE06": 5.4}], "agreement": {"margin": 0.05, "one-shot HSE06 against r²SCAN+rVV10": {"on_each_member's_sign": {"agree": 6, "disagree": 0}, "on_each_pair's_order": {"agree": 10, "disagree": 0, "too_close_to_tell": 5}, "mean_difference": 1.22, "mean_absolute_difference_as_percent_of_the_mean_size": 28.6, "mean_absolute_difference_in_changes_between_members_as_percent_of_their_mean_size": 3.4}}}, {"quantity": "the crystal's ionisation energy through the film's faces, as their mean, in eV", "methods_and_checks": ["Single points, in VASP unless another code is named, on r²SCAN+rVV10 structures that the learned potential PET-MAD searched, at 0 K with static nuclei. One-shot HSE06 is HSE06's energy and levels on r²SCAN+rVV10's orbitals, without self-consistency. The crystals' ionisation energies in HSE06, one-shot or self-consistent, against 9 from photoemission on oxides and GaN: 7% off on average (our mark is 10%), and 3 are too large in size; the changes between them are 71% off (mark 50%), and 24 of 27 go the right way. This missed our marks. A search with twice the effort, from another seed, found a lower form, by over 0.02 J/m², in 0 of 40 bare films that keep their phase. The largest gain was 0.00 J/m², or 0% of their mean surface energy. The records give the forms so found, but a film with no such start may have missed as much. One-shot gaps are wider than self-consistent ones by 10% in TiO2, 32% in CeO2, and within 5% of them in our other compounds that had both."], "members": [{"member": "at -3% biaxial strain", "r²SCAN+rVV10": 7.65, "one-shot HSE06": 8.4}, {"member": "at -1.5% biaxial strain", "r²SCAN+rVV10": 7.44, "one-shot HSE06": 8.18}, {"member": "at its crystal's own lattice", "r²SCAN+rVV10": 7.28, "one-shot HSE06": 8.02}, {"member": "at +1.5% biaxial strain", "r²SCAN+rVV10": 7.17, "one-shot HSE06": 7.9}, {"member": "at +3% biaxial strain", "r²SCAN+rVV10": 7.1, "one-shot HSE06": 7.83}, {"member": "with its lattice free", "r²SCAN+rVV10": 7.28, "one-shot HSE06": 8.02}], "agreement": {"margin": 0.05, "one-shot HSE06 against r²SCAN+rVV10": {"on_each_member's_sign": {"agree": 6, "disagree": 0}, "on_each_pair's_order": {"agree": 14, "disagree": 0, "too_close_to_tell": 1}, "mean_difference": 0.738, "mean_absolute_difference_as_percent_of_the_mean_size": 10.1, "mean_absolute_difference_in_changes_between_members_as_percent_of_their_mean_size": 3.7}}}, {"quantity": "the mean surface stress, in N/m", "methods_and_checks": ["Single points, in VASP unless another code is named, on r²SCAN+rVV10 structures that the learned potential PET-MAD searched, at 0 K with static nuclei. One-shot HSE06 is HSE06's energy and levels on r²SCAN+rVV10's orbitals, without self-consistency. It hasn't been checked against measurements. A search with twice the effort, from another seed, found a lower form, by over 0.02 J/m², in 0 of 40 bare films that keep their phase. The largest gain was 0.00 J/m², or 0% of their mean surface energy. The records give the forms so found, but a film with no such start may have missed as much."], "members": [{"member": "at -3% biaxial strain", "r²SCAN+rVV10": 4.64}, {"member": "at -1.5% biaxial strain", "r²SCAN+rVV10": 3.15}, {"member": "at its crystal's own lattice", "r²SCAN+rVV10": 3.19}, {"member": "at +1.5% biaxial strain", "r²SCAN+rVV10": 3.3}, {"member": "at +3% biaxial strain", "r²SCAN+rVV10": 3.42}]}]}